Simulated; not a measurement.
{"formula": "La5Ir19P12", "space_group": "P-62m", "property": "Bader charges", "method": {"name": "r²SCAN, with Bader's analysis of the density", "program": "our DFT code", "known_error": "In our tests on over 100 crystals, our DFT code's and VASP's mean charges of an element differed by 0.01 e in the median, and by about 0.3 e at most, in perchlorates, where our DFT code's match a calculation with all the electrons."}, "notes": ["Sites are numbered by element in the order of the structure's list, and are given only where an element's atoms differ by 0.05 e or more.", "A Bader charge is not an oxidation state: in a salt it's usually smaller, and in an alloy it also counts how the atoms share the space.", "Our own script averages the atoms' charges, and gives any maximum of the density on a bond between two like atoms of a non-metal or metalloid to those atoms.", "Electrons between the atoms, as in an electride, count as an atom's unless the density has a maximum there.", "The values leave out spin–orbit coupling."], "values": {"mean_charges_e": {"La": 1.58, "Ir": -0.37, "P": -0.07}, "charges_of_unlike_sites_e": {"Ir1": -0.98, "Ir2": -0.13, "Ir3": -0.37, "Ir4": -0.41, "Ir5": -0.36, "P1": -0.06, "P2": -0.22, "P3": 0.01}, "mean_basin_volumes_Å3": {"La": 18.1, "Ir": 17.2, "P": 12.7}}, "structure": {"cell": {"a": 12.77, "c": 4.032}, "sites": [["La", "2c", "1/3", "2/3", 0], ["La", "3g", 0.1855, 0, 0.5], ["Ir", "1a", 0, 0, 0], ["Ir", "3f", 0.5383, 0, 0], ["Ir", "3g", 0.7131, 0, 0.5], ["Ir", "6j", 0.181, 0.8015, 0], ["Ir", "6k", 0.129, 0.4925, 0.5], ["P", "3f", 0.3625, 0, 0], ["P", "3f", 0.8177, 0, 0], ["P", "6k", 0.1707, 0.6906, 0.5]], "relaxed_in": "r²SCAN", "starting_structure": "a calculated one from the Materials Project"}, "ground_state": {"method": "r²SCAN", "program": "our DFT code", "energy_above_hull_meV_per_atom": 42, "magnetic_order": "none"}, "run_times": {"this_property": ["Our DFT code, r²SCAN single point with Bader charges (36 atoms, 192 k-points): 76 s on 16 vCPUs (AMD EPYC)."]}}